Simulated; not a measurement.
{"material": "HfO2 with Ca on 6.25% of the cation sites and compensating vacancies on 3.12% of the O sites, as a (001) film at -2% biaxial strain", "wanted": "its permittivity, stiffness and piezoelectric constants", "series": ["HfO2 with n Ca on cation sites and n anion vacancies, in a cell of 32 formula units, as a (001) film at -2% strain: the number n changes", "Fluorite oxides with 2 Ca on cation sites and 2 anion vacancies, in a cell of 32 formula units, as a (001) film at -2% strain: the host changes", "HfO2 with 2 X on cation sites and 2 anion vacancies, in a cell of 32 formula units, as a (001) film at -2% strain: the element X changes", "HfO2 with 2 Ca on cation sites and 2 anion vacancies, in a cell of 32 formula units, as a (001) film: the strain changes"], "method": "Plane-wave PAW DFT in our DFT code, at 0 K, in a neutral periodic cell of 32 formula units, Hf30Ca2O62, with a smooth cutoff centred at 570 eV (510 in HSE06). Structures were searched with the learned potential PET-MAD, and relaxed on the forces of r²SCAN+rVV10. The cations are in one fixed quasi-random arrangement. Vacancies and guest anions are on the lowest sites that a search of each stress-free phase found. The search for the tetragonal phase leans against forms in which Hf and Zr lose their eighth bond, so such a form can lie lower. The film is a bulk cell with no surfaces, whose plane is held at this strain from the same composition's stress-free polar phase (positive is tensile). It can stretch and shear out of that plane. The other phases are clamped to that plane, each in the lowest of the orientations that fit it best. One that wasn't found may last in an orientation that fits less well. Values in r²SCAN, PBEsol and LDA are each relaxed again in that functional, on its own lattice. Gaps are between the last filled and the first empty level on four k-points that include Γ, after a search for lower electronic states, and HSE06's are on the r²SCAN+rVV10 structures. Optical permittivities and Born charges are by perturbation theory, on k-points that our DFT code refines. The ions' harmonic response, the stiffness and the Berry phases are by finite differences on the k-point (¼, ¼, ¼).", "definitions": "Permittivities are relative and at fixed strain, stiffnesses are at fixed field, and piezoelectric constants are the proper ones. All are those of one domain, with no part from moving walls, hopping defects or a change of phase. Axes 1, 2 and 3 are x, y and z, which lie along or near each cell's a, b and c. In the polar phase a is the long axis, and c points along the polarisation as counted from the fluorite structure. The tetragonal phase has a cell like the fluorite's, and its fourfold axis is that of its largest shift, which is usually a. d33f is along the normal of the film, with the plane across it clamped. A mean is a third of the trace. Stiffnesses are the slopes of the stress in the strained state, and C13 is that of σ3. The effective polar frequency is that at which one vibration with all the Born charges' strength would give the ions' part of the permittivity. The shifts are means along axis 3, for a field or a strain along it, and linearity is tested only there. Coordinations are Hoppe's effective ones.", "known_errors": ["Mean errors of r²SCAN+rVV10 against measurements at room temperature, with marks that were set beforehand: monoclinic and polar fluorites' static permittivity, 17% on 4 values (mark 25%); bulk yttria-stabilised zirconia's static permittivity, 21% on 4 values (mark 20%) and 44% on 1 change with doping, which misses; doped tetragonal and cubic films' static permittivity, 41% on 6 values (mark 25%), which misses; yttria-stabilised zirconia's optical permittivity, 9% on 1 value (mark 10%).", "For HfO2 and its alloys alone, the sizes were off by these amounts: static permittivity −31 to +145% (8 values).", "For ZrO2 and its alloys alone, the sizes were off by these amounts: static permittivity −11 to +27% (6 values); optical permittivity +9% (1 value).", "Laboratories differ by up to about half on these permittivities. Stiffnesses, piezoelectric constants, strained films and uncompensated vacancies weren't checked against measurements.", "Against denser k-meshes, in one or two doped cells, the semilocal permittivities, stiffnesses and e33 moved by 0.2% at most, and the shears' e by under 2%, but the one k-point splits tetragonal HfO2's two equal principal values by up to 6%.", "In 16 polar cells VASP, along our DFT code's patterns of shifts, differed on average by 2.9% in the ions' part of ε33, 3.7% in e33 and 0.6% in C33.", "In 3 doped hafnias, the standard deviation between two or three quasi-random arrangements was 0 to 2% in the monoclinic phase's mean static permittivity, 1 to 5% in the polar one's, 18 to 39% in the tetragonal one's and 7 to 43% in e33.", "In 5 doped zirconias, the standard deviation between two or three quasi-random arrangements was 0 to 1% in the monoclinic phase's mean static permittivity, 1 to 10% in the polar one's, 2 to 7% in the tetragonal one's and 3 to 32% in e33."], "doubts": ["Some of these results are doubtful; see the notes after them."], "phases": {"polar orthorhombic (Pca2₁)": {"mean_static_permittivity": {"r²SCAN+rVV10": 19.5, "r²SCAN": 19.9, "PBEsol": 20.7, "LDA": 20.0}, "static_permittivity_normal_to_the_film": {"r²SCAN+rVV10": 21.5, "r²SCAN": 21.8, "PBEsol": 22.4, "LDA": 21.7}, "static_permittivity_11_22_33": {"r²SCAN+rVV10": [17.5, 19.6, 21.5], "r²SCAN": [17.9, 20.1, 21.8], "PBEsol": [18.5, 21.1, 22.4], "LDA": [17.8, 20.4, 21.7]}, "mean_optical_permittivity": {"r²SCAN+rVV10": 4.63, "r²SCAN": 4.6, "PBEsol": 5.02, "LDA": 5.04}, "e33_C_per_m2": {"r²SCAN+rVV10": -0.7, "r²SCAN": -0.52, "PBEsol": -0.61, "LDA": -0.79}, "e31_C_per_m2": {"r²SCAN+rVV10": -0.44, "r²SCAN": -0.56, "PBEsol": -0.41, "LDA": -0.18}, "e32_C_per_m2": {"r²SCAN+rVV10": -1.5, "r²SCAN": -1.42, "PBEsol": -1.42, "LDA": -1.49}, "e15_C_per_m2": {"r²SCAN+rVV10": 0.03, "r²SCAN": -0.01, "PBEsol": 0.04, "LDA": 0.11}, "e24_C_per_m2": {"r²SCAN+rVV10": 0.64, "r²SCAN": 0.64, "PBEsol": 0.68, "LDA": 0.73}, "d33f_pm_per_V": {"r²SCAN+rVV10": -1.7, "r²SCAN": -1.24, "PBEsol": -1.52, "LDA": -1.88}, "C11_C22_C33_GPa": {"r²SCAN+rVV10": [426, 383, 415], "r²SCAN": [416, 386, 415], "PBEsol": [405, 368, 399], "LDA": [429, 385, 419]}, "C23_C13_C12_GPa": {"r²SCAN+rVV10": [148, 144, 194], "r²SCAN": [147, 137, 187], "PBEsol": [144, 140, 188], "LDA": [154, 156, 206]}, "C44_C55_C66_GPa": {"r²SCAN+rVV10": [94, 91, 129], "r²SCAN": [92, 88, 127], "PBEsol": [86, 85, 122], "LDA": [90, 91, 128]}, "gap_eV": {"r²SCAN+rVV10": 4.04, "r²SCAN": 4.13, "PBEsol": 3.63, "LDA": 3.58, "HSE06": 5.2}, "lattice_constants_A": {"r²SCAN+rVV10": [5.136, 4.922, 5.154], "r²SCAN": [5.152, 4.933, 5.167], "PBEsol": [5.133, 4.921, 5.154], "LDA": [5.086, 4.881, 5.112]}, "what_explains_them_in_r²SCAN+rVV10": {"angles_deg": [89.8, 90.0, 90.0], "volume_per_cation_site_A3": 32.58, "density_g_per_cm3": 10.238, "by_element": {"Ca": {"coordination": 5.8, "bond_A": 2.284, "bader_charge_e": 1.58, "mean_born_charge_e": 2.57, "shift_against_O_pm_per_MV_per_cm": 0.85, "shift_against_O_pm_per_percent_of_strain": -1.43}, "Hf": {"coordination": 6.6, "bond_A": 2.109, "bader_charge_e": 2.72, "mean_born_charge_e": 5.14, "shift_against_O_pm_per_MV_per_cm": 0.7, "shift_against_O_pm_per_percent_of_strain": -0.66}, "O": {"coordination": 3.4, "bond_A": 2.113, "bader_charge_e": -1.37, "mean_born_charge_e": -2.57}}, "mean_stress_in_the_plane_GPa": -9.5, "anions'_mean_polar_shift_A": 0.279, "vacancies'_and_guest_anions'_sites": [{"what": "anion vacancy", "bonded_sites": ["Ca", "Hf", "Hf"], "nearest_dopant_A": 2.0, "nearest_vacancy_A": 6.8}, {"what": "anion vacancy", "bonded_sites": ["Ca", "Hf", "Hf"], "nearest_dopant_A": 2.0, "nearest_vacancy_A": 6.8}], "effective_polar_frequency_per_cm": 321, "ions'_part_of_the_permittivity_33": {"linear": 16.9, "between fields of ±1 MV/cm": 16.9}, "with_the_ions_clamped": {"e33_C_per_m2": 0.57, "C33_GPa": 453}, "ions'_part_of_e33_C_per_m2": {"linear": -1.28, "between strains of ±0.5%": -1.28}}}, "tetragonal (P4₂/nmc)": {"orientation": "It has its fourfold axis in the film's plane.", "mean_static_permittivity": {"r²SCAN+rVV10": 23.4, "r²SCAN": 23.9, "PBEsol": 25.9, "LDA": 25.0}, "static_permittivity_normal_to_the_film": {"r²SCAN+rVV10": 24.8, "r²SCAN": 25.5, "PBEsol": 27.9, "LDA": 27.1}, "static_permittivity's_principal_values": {"r²SCAN+rVV10": [21.0, 24.2, 25.0], "r²SCAN": [21.4, 24.7, 25.6], "PBEsol": [24.0, 24.5, 29.0], "LDA": [23.3, 23.7, 28.0]}, "mean_optical_permittivity": {"r²SCAN+rVV10": 4.64, "r²SCAN": 4.62, "PBEsol": 5.03, "LDA": 5.06}, "gap_eV": {"r²SCAN+rVV10": 4.58, "r²SCAN": 4.63, "PBEsol": 4.14, "LDA": 4.11, "HSE06": 5.73}, "lattice_constants_A": {"r²SCAN+rVV10": [5.136, 4.922, 5.145], "r²SCAN": [5.152, 4.933, 5.157], "PBEsol": [5.133, 4.921, 5.143], "LDA": [5.086, 4.881, 5.096]}, "share_of_Hf_and_Zr_with_eight_bonds_of_those_that_vacancies_allow": {"r²SCAN+rVV10": 0.36, "r²SCAN": 0.36, "PBEsol": 0.36, "LDA": 0.44}, "what_explains_them_in_r²SCAN+rVV10": {"angles_deg": [89.9, 89.4, 90.0], "volume_per_cation_site_A3": 32.52, "density_g_per_cm3": 10.257, "by_element": {"Ca": {"coordination": 7.1, "bond_A": 2.371, "bader_charge_e": 1.59, "mean_born_charge_e": 2.54, "shift_against_O_pm_per_MV_per_cm": 0.67}, "Hf": {"coordination": 6.7, "bond_A": 2.118, "bader_charge_e": 2.72, "mean_born_charge_e": 5.19, "shift_against_O_pm_per_MV_per_cm": 0.76}, "O": {"coordination": 3.4, "bond_A": 2.125, "bader_charge_e": -1.37, "mean_born_charge_e": -2.59}}, "mean_stress_in_the_plane_GPa": -8.1, "anions'_mean_tetragonal_shift_along_a_b_c_A": [0.16, 0.07, 0.08], "vacancies'_and_guest_anions'_sites": [{"what": "anion vacancy", "bonded_sites": ["Ca", "Hf", "Hf", "Hf"], "nearest_dopant_A": 2.1, "nearest_vacancy_A": 3.2}, {"what": "anion vacancy", "bonded_sites": ["Ca", "Hf", "Hf", "Hf"], "nearest_dopant_A": 2.0, "nearest_vacancy_A": 3.2}], "effective_polar_frequency_per_cm": 287, "ions'_part_of_the_permittivity_33": {"linear": 20.1, "between fields of ±1 MV/cm": 20.1}}}, "monoclinic (P2₁/c)": {"orientation": "It has its long axis (when stress-free) along the film's normal and its twofold axis in the film's plane.", "mean_static_permittivity": {"r²SCAN+rVV10": 16.1, "r²SCAN": 16.5, "PBEsol": 17.0, "LDA": 16.2}, "static_permittivity_normal_to_the_film": {"r²SCAN+rVV10": 14.4, "r²SCAN": 14.7, "PBEsol": 15.0, "LDA": 14.3}, "static_permittivity's_principal_values": {"r²SCAN+rVV10": [14.0, 16.9, 17.5], "r²SCAN": [14.3, 17.3, 17.9], "PBEsol": [14.7, 17.8, 18.4], "LDA": [14.0, 17.0, 17.6]}, "mean_optical_permittivity": {"r²SCAN+rVV10": 4.49, "r²SCAN": 4.46, "PBEsol": 4.86, "LDA": 4.89}, "gap_eV": {"r²SCAN+rVV10": 3.96, "r²SCAN": 4.05, "PBEsol": 3.56, "LDA": 3.48, "HSE06": 5.13}, "lattice_constants_A": {"r²SCAN+rVV10": [5.136, 4.922, 5.366], "r²SCAN": [5.152, 4.933, 5.391], "PBEsol": [5.133, 4.921, 5.374], "LDA": [5.086, 4.881, 5.326]}, "what_explains_them_in_r²SCAN+rVV10": {"angles_deg": [97.8, 90.0, 90.0], "volume_per_cation_site_A3": 33.6, "density_g_per_cm3": 9.924, "by_element": {"Ca": {"coordination": 5.7, "bond_A": 2.242, "bader_charge_e": 1.56, "mean_born_charge_e": 2.55, "shift_against_O_pm_per_MV_per_cm": 0.47}, "Hf": {"coordination": 6.5, "bond_A": 2.102, "bader_charge_e": 2.71, "mean_born_charge_e": 5.08, "shift_against_O_pm_per_MV_per_cm": 0.4}, "O": {"coordination": 3.4, "bond_A": 2.107, "bader_charge_e": -1.36, "mean_born_charge_e": -2.54}}, "mean_stress_in_the_plane_GPa": -9.6, "vacancies'_and_guest_anions'_sites": [{"what": "anion vacancy", "bonded_sites": ["Ca", "Hf", "Hf"], "nearest_dopant_A": 2.0, "nearest_vacancy_A": 4.6}, {"what": "anion vacancy", "bonded_sites": ["Ca", "Hf", "Hf"], "nearest_dopant_A": 2.0, "nearest_vacancy_A": 4.6}], "effective_polar_frequency_per_cm": 358, "ions'_part_of_the_permittivity_33": {"linear": 10.0, "between fields of ±1 MV/cm": 10.0}}}}, "changes": {"from": "HfO2 with Ca on 6.25% of the cation sites and compensating vacancies on 3.12% of the O sites, as a (001) film at 0% biaxial strain", "the polar phase's static permittivity normal to the film": {"r²SCAN+rVV10": -0.4, "r²SCAN": -0.8, "PBEsol": -0.5, "LDA": 0.0, "methods_agree_on_the_sign": "too close to tell"}, "the polar phase's e33, in C/m²": {"r²SCAN+rVV10": 0.48, "r²SCAN": 0.54, "PBEsol": 0.5, "LDA": 0.45, "methods_agree_on_the_sign": "yes"}, "the polar phase's d33 with its plane clamped, in pm/V": {"r²SCAN+rVV10": 1.38, "r²SCAN": 1.5, "PBEsol": 1.48, "LDA": 1.35, "methods_agree_on_the_sign": "yes"}, "the tetragonal phase's static permittivity normal to the film, with its fourfold axis in the film's plane": {"r²SCAN+rVV10": -2.0, "r²SCAN": -2.6, "PBEsol": -0.7, "LDA": 0.1, "methods_agree_on_the_sign": "too close to tell", "note": "In at least one method the other case's tetragonal cell is far from its pure phase."}, "the monoclinic phase's static permittivity normal to the film, with its long axis (when stress-free) along the film's normal and its twofold axis in the film's plane": {"r²SCAN+rVV10": -0.3, "r²SCAN": -0.4, "PBEsol": -0.4, "LDA": -0.2, "methods_agree_on_the_sign": "too close to tell"}}, "r²SCAN+rVV10_structure_of_the_polar_phase": {"cell_A": [[10.272, 0.0, 0.0], [0.0, 9.844, 0.0], [-0.001, 0.037, 10.308]], "fractional_positions": {"Ca": "0.9889 0.9984 0.9893; 0.7609 0.4943 0.7449", "Hf": "0.9813 0.9884 0.5054; 0.0159 0.7550 0.7527; 0.0187 0.7590 0.2508; 0.9831 0.4845 0.9961; 0.9809 0.4904 0.5020; 0.0129 0.2600 0.7467; 0.0102 0.2661 0.2665; 0.7655 0.9833 0.7463; 0.7709 0.9931 0.2530; 0.7428 0.7679 0.0174; 0.7331 0.7601 0.4962; 0.7676 0.4918 0.2512; 0.7345 0.2569 0.0036; 0.7315 0.2577 0.5027; 0.4832 0.9880 0.9966; 0.4809 0.9919 0.4979; 0.4994 0.7646 0.7397; 0.5156 0.7603 0.2492; 0.4922 0.4913 0.0027; 0.4853 0.4860 0.5016; 0.5218 0.2577 0.7510; 0.5181 0.2582 0.2512; 0.2574 0.9897 0.7533; 0.2644 0.9880 0.2514; 0.2310 0.7578 0.0010; 0.2294 0.7579 0.4992; 0.2693 0.4900 0.7470; 0.2676 0.4897 0.2461; 0.2513 0.2645 0.9904; 0.2343 0.2579 0.4983", "O": "0.8591 0.8425 0.8716; 0.8771 0.8422 0.6251; 0.8718 0.8524 0.3776; 0.8774 0.8467 0.1345; 0.9383 0.5879 0.8269; 0.8158 0.5869 0.5448; 0.9384 0.5834 0.3121; 0.8120 0.5832 0.0602; 0.8823 0.3298 0.8854; 0.8809 0.3473 0.6220; 0.8672 0.3524 0.3785; 0.8849 0.3546 0.1317; 0.9343 0.0782 0.7807; 0.8070 0.0777 0.5582; 0.9379 0.0880 0.3219; 0.8223 0.0990 0.0853; 0.6160 0.8636 0.8736; 0.6243 0.8931 0.6251; 0.6168 0.8962 0.3750; 0.6308 0.9040 0.1258; 0.5730 0.6538 0.5810; 0.6851 0.6653 0.3124; 0.5700 0.6627 0.0689; 0.6184 0.3872 0.8814; 0.6234 0.3869 0.6203; 0.6200 0.3979 0.3746; 0.6342 0.3943 0.1282; 0.6786 0.1442 0.8311; 0.5653 0.1541 0.5747; 0.6823 0.1612 0.3220; 0.5597 0.1588 0.0710; 0.3647 0.8541 0.8732; 0.3732 0.8561 0.6223; 0.3684 0.8498 0.3743; 0.3833 0.8534 0.1217; 0.4561 0.5875 0.8194; 0.3226 0.5919 0.5721; 0.4344 0.5863 0.3160; 0.3165 0.5829 0.0658; 0.3749 0.3571 0.8708; 0.3804 0.3491 0.6241; 0.3686 0.3532 0.3731; 0.3864 0.3534 0.1237; 0.4261 0.0902 0.8222; 0.3121 0.0884 0.5715; 0.4317 0.0889 0.3212; 0.3035 0.0862 0.0680; 0.1218 0.8833 0.8705; 0.1278 0.8962 0.6245; 0.1188 0.8963 0.3778; 0.1354 0.8889 0.1301; 0.1925 0.6576 0.8173; 0.0680 0.6575 0.5724; 0.1869 0.6581 0.3221; 0.0716 0.6477 0.0768; 0.1276 0.3976 0.8742; 0.1338 0.3950 0.6260; 0.1197 0.3997 0.3749; 0.1296 0.3579 0.1201; 0.1694 0.1512 0.8403; 0.0651 0.1642 0.5602; 0.1820 0.1611 0.3131"}}, "notes_on_the_results": {"doubts": ["In every method the tetragonal cell has distorted with the cell's own period, and only 36 to 44% of the Hf and Zr that could have eight bonds keep them. That can halve its permittivity."]}, "run_times": ["one phase's search with PET-MAD, and its r²SCAN+rVV10 relaxations in our DFT code, 3 runs (94 atoms): 1,249 to 2,101 s each on 4 vCPUs (AMD EPYC).", "one phase's search with PET-MAD, and its r²SCAN+rVV10 relaxations in our DFT code, 3 runs (94 atoms): 1,727 to 3,082 s each on 8 vCPUs (AMD EPYC).", "one phase's r²SCAN+rVV10 relaxations in our DFT code as a clamped film, with starts and steps from PET-MAD, 3 runs (94 atoms): 122 to 761 s each on 8 vCPUs (AMD EPYC, Intel Xeon).", "r²SCAN+rVV10 relaxations and responses to fields and strains, for 3 phases, in our DFT code (94 atoms): 7,069 s on 16 vCPUs (Intel Xeon).", "the phases relaxed again in r²SCAN, in our DFT code, with steps from PET-MAD (94 atoms): 198 s on 8 vCPUs (Intel Xeon).", "r²SCAN relaxations and responses to fields and strains, for 3 phases, in our DFT code (94 atoms): 2,935 s on 16 vCPUs (AMD EPYC).", "the phases relaxed again in PBEsol, in our DFT code, with steps from PET-MAD (94 atoms): 238 s on 8 vCPUs (Intel Xeon).", "PBEsol relaxations and responses to fields and strains, for 3 phases, in our DFT code (94 atoms): 1,781 s on 16 vCPUs (Intel Xeon).", "the phases relaxed again in LDA, in our DFT code, with steps from PET-MAD (94 atoms): 249 s on 8 vCPUs (Intel Xeon).", "LDA relaxations and responses to fields and strains, for 3 phases, in our DFT code (94 atoms): 1,378 s on 16 vCPUs (AMD EPYC).", "HSE06 single points in our DFT code, with a search for lower electronic states (94 atoms): 890 s on 16 vCPUs (AMD EPYC)."]}